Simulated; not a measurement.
{"formula": "YGa4", "space_group": "P2_1/m", "property": "electric field gradients and quadrupole couplings", "method": {"name": "r²SCAN", "program": "dft", "known_error": "In our tests on 74 crystals, 83 quadrupole couplings of various elements lay typically 10% from the measured ones, and within 25% four times in five, though small ones can be far off."}, "notes": ["The gradients are for atoms at rest. Vzz is the tensor's principal value of largest size. A coupling is the size of eQVzz/h, for the isotope's tabulated quadrupole moment Q (Stone, IAEA, INDC(NDS)-0833, 2021). A site's number counts its element's sites in the structure's order."], "caution": "Some of these results are doubtful; see the notes after them.", "values": {"sites": {"Y": {"Vzz_1e21_V_per_m2": 1.04, "asymmetry": 0.13}, "Ga1": {"Vzz_1e21_V_per_m2": -2.23, "asymmetry": 0.15, "Vzz_axis": "at 23° to its shortest bond (to Ga)", "isotope": "69Ga", "quadrupole_coupling_size_MHz": 9.23, "highest_NQR_line_MHz": 4.63}, "Ga2": {"Vzz_1e21_V_per_m2": -0.86, "asymmetry": 0.44, "Vzz_axis": "along b", "isotope": "69Ga", "quadrupole_coupling_size_MHz": 3.54, "highest_NQR_line_MHz": 1.83}, "Ga3": {"Vzz_1e21_V_per_m2": -8.31, "asymmetry": 0.41, "Vzz_axis": "along c (towards a neighbouring Ga)", "isotope": "69Ga", "quadrupole_coupling_size_MHz": 34.3, "highest_NQR_line_MHz": 17.6}, "Ga4": {"Vzz_1e21_V_per_m2": -8.83, "asymmetry": 0.27, "Vzz_axis": "along c (towards a neighbouring Ga)", "isotope": "69Ga", "quadrupole_coupling_size_MHz": 36.5, "highest_NQR_line_MHz": 18.5}}}, "structure": {"cell": {"a": 4.177, "b": 4.181, "c": 11.421, "beta": 100.54}, "sites": [["Y", "2e", 0.0776, 0.25, 0.1615], ["Ga", "2e", 0.3662, 0.25, 0.7364], ["Ga", "2e", 0.5059, 0.25, 0.949], ["Ga", "2e", 0.7443, 0.25, 0.3909], ["Ga", "2e", 0.7896, 0.25, 0.607]], "relaxed_in": "r²SCAN", "starting_structure": "a guess, made by putting other elements into another crystal's structure, and relaxing or resizing it with learned potentials"}, "ground_state": {"method": "r²SCAN", "program": "dft", "energy_above_hull_meV_per_atom": 2, "magnetic_order": "none"}, "notes_on_the_results": {"notes": ["At Ga2, a coarser mesh of k-points changes the gradient by 6%.", "By Löwdin's projections, Ga1's p orbital along the axis of Vzz holds 0.80 electrons, and the two across it 0.78 each on average; Ga3's p orbital along the axis of Vzz holds 0.79 electrons, and the two across it 0.62 each on average; Ga4's p orbital along the axis of Vzz holds 0.78 electrons, and the two across it 0.61 each on average. These counts move charge from anions to cations, so they compare only between sites with like neighbours, and to about 0.03 electron. In our tests an imbalance of under 0.2 electron followed the gradient poorly.", "At Y, a coarser mesh of k-points may change the gradient by up to a quarter, or by 0.04 × 10²¹ V/m² where it is small.", "The remaining notes are on the crystal's structure and ground state.", "Learned potentials relaxed some other structures of this formula and put them higher, and DFT didn't calculate them, so one may still be lower."]}, "run_times": {"this_property": ["r²SCAN single point with electric field gradients, 2 runs (10 atoms): 36 s (1,040 k-points) and 60 s (2,112 k-points) on 16 vCPUs (Intel Xeon).", "r²SCAN single point (10 atoms, 480 k-points): 18 s on 16 vCPUs (Intel Xeon).", "Together these used 30 vCPU-minutes."]}}